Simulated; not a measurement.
{"formula": "SrCa2Cu", "space_group": "Cmcm", "property": "relaxed structure and formation energy", "method": {"name": "r²SCAN", "program": "dft", "known_error": "On layered and molecular crystals in our tests, it missed measured formation enthalpies by 0.09 eV per atom on average, and without dispersion forces made volumes 4% too large. Its competing phases and elements may have used any of our builds. Put on one zero, their energies agreed within 0.13 meV per atom in nine of ten, but about one magnetic run in fifty ended in another state."}, "notes": ["A learned potential took the relaxation's first steps, and DFT finished it. No distortion of lower symmetry was looked for, except any that an order of spins or orbitals brings, so the crystal may be unstable against one.", "The hull is built from a list of measured and predicted phases of these elements, in the same method. Most of those were relaxed by a learned potential and then loosely by DFT, which in a few left the potential's cell as it was.", "In our tests the cohesive energies of 22 transition metals missed by 0.4 eV per atom on average, and a compound carries its elements' errors in proportion.", "The states at the Fermi level are averaged over about 0.1 eV.", "The formation energy is relative to fcc Sr (ferromagnetic in r²SCAN, unlike the real metal; the moments lower that metal by about 8 meV per Sr atom), fcc Ca and fcc Cu.", "Our list of phases has no other structure of this formula, so none was compared."], "caution": "Some of these results are doubtful; see the notes after them.", "values": {"formation_energy_eV_per_atom": -0.002, "energy_above_hull_meV_per_atom": 61, "cohesive_energy_eV_per_atom": 2.47, "band_gap_eV": 0.0, "states_at_fermi_level_per_eV_per_atom": 0.92, "unenhanced_sommerfeld_coefficient_mJ_per_K2_per_mol_of_atoms": 2.16, "density_g_per_cm3": 2.71, "volume_Å3_per_atom": 35.47, "magnetic_order": "none", "dimensions_of_bonding": 2, "is_polar": false, "nearest_neighbours_Å": {"Ca–Cu": 3.05, "Sr–Cu": 3.16}, "neighbours": {"Sr": "2 Cu at 3.16 Å (82° apart) and 4 Ca at 3.98 Å", "Ca": "3 Cu (2 at 3.05 and 1 at 3.57 Å, the nearest two 86° apart), 3 Ca (1 at 3.68 and 2 at 3.70 Å) and 2 Sr at 3.98 Å", "Cu": "6 Ca (4 at 3.05 and 2 at 3.57 Å) and 2 Sr at 3.16 Å"}, "lowest_mixture_of_other_formulas": [{"formula": "Ca2Cu", "space_group": "Pnma", "share_of_atoms": 0.75, "formation_energy_eV_per_atom": -0.084, "structure_is_from": "the Materials Project"}, {"formula": "Sr", "share_of_atoms": 0.25}], "energy_above_that_mixture_meV_per_atom": 61}, "structure": {"cell": {"a": 4.144, "b": 13.435, "c": 10.193}, "sites": [["Sr", "4c", 0, 0.0786, 0.25], ["Ca", "8f", 0, 0.3511, 0.0697], ["Cu", "4c", 0, 0.7566, 0.25]], "relaxed_in": "r²SCAN", "before_relaxation": {"source": "a calculated one from the Alexandria database", "space_group": "Cmcm", "cell": {"a": 4.195, "b": 13.339, "c": 10.035}, "sites": [["Sr", "4c", 0, 0.0745, 0.25], ["Ca", "8f", 0, 0.3515, 0.0669], ["Cu", "4c", 0, 0.756, 0.25]]}}, "notes_on_the_results": {"notes": ["The strongest bonds, judged by their lengths, form layers, and the shortest contact between those is Sr–Ca at 4.12 Å.", "The relaxed crystal is itself among the listed phases, one from Alexandria.", "No moments survive from a start with parallel spins.", "The Sr–Ca contact of 4.12 Å isn't counted as a bond, but is at most 5% longer than the mean of the bonds in the metals Sr and Ca, so the crystal's bonding may well be three-dimensional after all."]}, "run_times": {"relaxation_and_ground_state": ["The learned potential PET-MAD, first guess at the structure, which DFT may not use (8 atoms): 11 s on 4 vCPUs (Intel Xeon).", "r²SCAN single point, 3 runs (8 atoms): from 12 s (120 k-points, light settings) to 74 s (48 k-points, spin-polarised) on 4 vCPUs (Intel Xeon), summing to 2.2 min.", "r²SCAN relaxation, 2 runs (8 atoms): 12 s (324 k-points, 6 steps) and 14 s (144 k-points, 8 steps) on 16 vCPUs.", "r²SCAN single point with band energies (8 atoms, 160 k-points, bands at 160 k-points): 11 s on 16 vCPUs (Intel Xeon).", "Together these used 19 vCPU-minutes."]}}